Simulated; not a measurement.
{"formula": "Rh6B2P", "space_group": "C2/m", "property": "optical response and colour of a metal", "method": {"name": "r²SCAN", "program": "dft", "known_error": "In our tests on 21 metals, its reflectance near 633 nm missed the measured one by 4 percentage points in the median, but by 19 to 28 in copper, TiN and AuAl₂, and in an earlier test by 38 in VN."}, "notes": ["The spectrum is that of independent particles, without local fields or spin–orbit coupling. The free electrons' damping isn't calculated, but taken as 0.1 eV. The transitions between bands are smeared by 0.1 eV, and their lifetimes, which would smooth peaks and dips, are left out.", "A reflectance is a flat surface's at normal incidence, and the colour is that of its mirror reflection in daylight. They and ε are means over polarisations. The film is free-standing and has that mean ε, and the sunlight is AM1.5G. The sphere is far smaller than the wavelength, and a value for a range is a mean over photon energy.", "The lowest plasmon is taken as the first energy at which ε₁ rises through zero with an ε₂ under 2, or under 5 if that zero is sharp. The strongest peak of energy loss can lie far higher. Over 8 eV ε₁ often grazes zero, so the plasmon can be many eV wide, and another zero could have counted. Its energy hasn't been tested against measurement."], "values": {"unscreened_plasma_energy_of_free_electrons_eV": 5.06, "least_unscreened_plasma_energy_over_polarisations_eV": 4.65, "polarisation_of_plasmon_and_onset": "in the direction in which the crystal conducts best", "lowest_plasmon_eV": 19.33, "interband_onset_eV": null, "reflectance_percent": {"450 nm": 44, "550 nm": 55, "633 nm": 60, "650 nm": 61}, "permittivity_at_633_nm": {"ε1": -5.8, "ε2": 18}, "interband_ε2": {"0.5 eV": 65, "0.75 eV": 35, "1 eV": 32, "1.25 eV": 29, "1.5 eV": 29, "2 eV": 17, "3 eV": 13, "5 eV": 8.7}, "plasmonic_quality_−ε1/ε2_at_633_nm": 0.32, "colour_CIELAB": {"L*": 79, "a*": 1, "b*": 10, "C*": 10}, "sunlight_absorbed_by_an_opaque_piece_percent": 38, "daylight_through_a_10_nm_film_percent": 28, "width_of_hyperbolic_range_eV": 0.0, "absorption_of_a_small_sphere_in_water_um2_per_um3": {"400 to 700 nm": 18, "700 to 1350 nm": 4.4}, "mean_interband_ε2_from_800_to_2500_nm": 34}, "structure": {"cell": {"a": 7.926, "b": 3.415, "c": 8.624, "beta": 101.35}, "sites": [["Rh", "4i", 0.0093, 0, 0.2653], ["Rh", "4i", 0.3219, 0, 0.9057], ["Rh", "4i", 0.3353, 0, 0.4186], ["B", "4i", 0.3249, 0, 0.6586], ["P", "2a", 0, 0, 0]], "relaxed_in": "r²SCAN", "starting_structure": "a calculated one from the Alexandria database"}, "ground_state": {"method": "r²SCAN", "program": "dft", "energy_above_hull_meV_per_atom": 72, "magnetic_order": "none"}, "notes_on_the_results": {"notes": ["The free electrons' plasma energy is 5.06 eV (5.7 at 10° from a, 4.7 along b and 4.7 at 21° from c). The plasmon is given for light polarised in the direction in which the crystal conducts best. That polarisation's ε₁ first rises through zero at 2.77 eV, but with an ε₂ of 9.8 that is too damped to count as a plasmon. The lowest zero that is sharp, or has little loss, is the plasmon at 19.33 eV.", "For light polarised in the direction in which the crystal conducts best, the ε₂ of the transitions between bands is already over 1 at 0.3 eV, the lowest energy that is looked at, so no onset is given. A clear window, in which it stays under 1 just above the plasmon, is looked for only where the plasmon lies under 5 eV.", "At 633 nm, depending on the polarisation, the reflectance runs from 59 to 61%, a contrast of 2 points.", "The absorption of a small sphere of it in water has no strong, clear peak between 0.5 and 5 eV, but rises to 55 μm² per μm³ by 5 eV. The sphere's plasmon needs ε₁ near −3.5 and a small ε₂.", "From 4.25 eV to 7.01 eV, ε₁ is negative for one polarisation and positive for another, and that is the widest of several such stretches. But to count as hyperbolic it has to be larger in size than ε₂ in both, and no such range is 0.05 eV wide. Within that stretch it comes nearest at 6.36 eV, where ε is −1.6 + 8.3i along b and 1.4 + 7.0i at 19° from a."]}, "run_times": {"this_property": ["r²SCAN single point with independent-particle optics (9 atoms, 540 k-points, 125 bands, k·p interpolation between the k-points): 3.9 min on 4 vCPUs (Intel Xeon)."]}}